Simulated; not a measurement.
{"formula": "Cs2YPaS4", "space_group": "P2/m", "property": "plasma frequency and Fermi velocity", "method": {"name": "r²SCAN+rVV10", "program": "The DFT code and BoltzTraP2 26.3.1", "known_error": "In our tests on 28 metals, its plasma frequencies missed the measured ones by 13% in the median and were mostly too high, most of all in the magnets Fe and FeSn, at 1.7 and 2.6 times the measured."}, "notes": ["BoltzTraP2 interpolated the bands from 946 irreducible k-points. The sums over the Fermi surface are at 300 K, without spin–orbit coupling. The plasma frequency is Drude's, unscreened. All electrons are taken to have one mean free path λ, which isn't calculated. Correlations that make electrons heavier are left out.", "In reality an actinide's 5f bands are much changed by spin–orbit coupling and by correlation, which are left out, so these figures are only a rough guide wherever those bands reach the Fermi level.", "These are the figures of the magnetic order that is given, and can change much with that order.", "The remaining notes are on the crystal's structure and ground state.", "Few compounds of Pa have been made, so a missing competing phase is likelier than usual.", "A partly filled 5f shell has several states in r²SCAN, and a calculation can end in one that is up to 0.1 eV per atom above the lowest, with another gap and another ranking of the magnetic orders.", "r²SCAN puts the filled 5f levels of protactinium too high and the empty ones too low, which can close a gap.", "r²SCAN+rVV10 can give a metal moments that are too large, or that the real one lacks, and can choose the wrong order."], "caution": "The crystal's structure or ground state is in some doubt; see the notes after the results.", "structure": {"cell": {"a": 7.083, "b": 4.056, "c": 8.394, "beta": 106.15}, "sites": [["Cs", "1a", 0, 0, 0], ["Cs", "1e", 0.5, 0.5, 0], ["Y", "1f", 0, 0.5, 0.5], ["Pa", "1g", 0.5, 0, 0.5], ["S", "2m", 0.2265, 0, 0.6845], ["S", "2n", 0.2683, 0.5, 0.3134]], "relaxed_in": "r²SCAN+rVV10", "starting_structure": "a calculated one from the Alexandria database"}, "values": {"plasma_frequency_eV": 0.84, "rms_fermi_velocity_1e5_m_per_s": 1.15, "resistivity_times_mean_free_path_1e-16_ohm_m2": 113, "lowest_plasma_frequency_eV": 0.44, "highest_plasma_frequency_eV": 1.08, "resistivity_times_mean_free_path_along_best_axis_1e-16_ohm_m2": 75.6, "resistivity_times_mean_free_path_along_worst_axis_1e-16_ohm_m2": 442}, "ground_state": {"method": "r²SCAN+rVV10", "program": "dft", "energy_above_hull_meV_per_atom": 30, "magnetic_order": "antiferromagnetic"}, "notes_on_the_results": {"notes": ["The plasma frequency is 1.08 eV at 2° from a, 0.88 along b and 0.44 at 2° from the normal to the ab plane, with a root mean square of 0.84. On their own k-mesh, these sums have 0.60 states per eV and atom at the Fermi level.", "The resistivity times λ is 75.6 × 10⁻¹⁶ Ω m² along a, 90.0 along b and 442 normal to the ab plane, with a harmonic mean of 113.", "The remaining notes are on the crystal's structure and ground state.", "The ground state's moments on protactinium are the spins alone, without the orbital moments that spin–orbit coupling brings. The real moments on protactinium, and their order, may be quite different, or they may vanish."]}, "run_times": {"this_property": ["r²SCAN+rVV10 single point with band energies, 8 runs (16 atoms, 180 k-points, spin-polarised): from 49 s (bands at 473 k-points) to 2.8 min (bands at 350 k-points) on 16 vCPUs, summing to 16 min.", "BoltzTraP2, band interpolation and Boltzmann transport, 4 runs (16 atoms, 12 bands): from 3 s (52 irreducible k-points) to 7 s (946 irreducible k-points) on 4 vCPUs (Intel Xeon), summing to 19 s.", "Together these used 4.2 vCPU-hours."]}}